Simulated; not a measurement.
{"formula": "KMnF3", "space_group": "I4/mcm", "property": "magnetic ordering temperature, exchange couplings and magnons", "method": {"name": "r²SCAN+U (U = 1.7 eV on Mn) fit to collinear orders' energies, with a classical Monte Carlo", "program": "The DFT code and UppASD 6.0.2", "known_error": "On oxides and fluorides with a U it was mostly too low, and came within a quarter of the measured ordering temperature for 7 of 9 in our first test but only 1 of 11 in a second, where it gave 0.1 to 2 times the measured one, and it was far too high for a ferromagnetic iodide."}, "notes": ["The couplings are from the energies of collinear orders, with the relaxed crystal held. 15 runs were made, in cells of up to 40 atoms. The k-meshes have 16 to 36 points.", "The magnons are from linear spin-wave theory without anisotropy.", "The Curie–Weiss temperature is much rougher than an ordering temperature, and can have the wrong sign where couplings compete.", "A coupling's neighbours are the number of such pairs that an atom of its first site has, on average.", "With the same couplings, quantum spins S would have mean-field and Curie–Weiss temperatures (S + 1)/S times as large as these classical ones.", "With a U the couplings and magnons may still be too strong. Classical spins order too low, which can hide that in the temperature.", "The remaining notes are on the crystal's structure and ground state.", "In our tests on five chlorides and bromides, the gap in r²SCAN with a U was up to 1.5 eV too narrow. We have tested no fluoride, whose gap may be several eV too narrow.", "r²SCAN+U can choose the wrong magnetic order, or give one to a crystal that really has none."], "values": {"neel_temperature_K": 83, "mean_field_temperature_K": 117, "curie_weiss_temperature_K": -126, "model_keeps_the_order": true, "magnon_bandwidth_meV": 12, "fastest_magnon_speed_km_per_s": 4.5, "mean_spins_with_what_they_induce_μB": {"Mn": 5.0}, "chief_couplings": [{"pair": "Mn–Mn", "distance_Å": 4.16, "neighbours": 4, "spins": "opposed", "J_meV": -5.15}, {"pair": "Mn–Mn", "distance_Å": 4.22, "neighbours": 2, "spins": "opposed", "J_meV": -5.38}, {"pair": "Mn–Mn", "distance_Å": 5.88, "neighbours": 4, "spins": "parallel", "J_meV": -0.08}, {"pair": "Mn–Mn", "distance_Å": 5.92, "neighbours": 8, "spins": "parallel", "J_meV": -0.09}, {"pair": "Mn–Mn", "distance_Å": 7.24, "neighbours": 8, "spins": "opposed", "J_meV": 0.0}, {"pair": "Mn–Mn", "distance_Å": 8.32, "neighbours": 4, "spins": "parallel", "J_meV": -0.02}, {"pair": "Mn–Mn", "distance_Å": 8.43, "neighbours": 2, "spins": "parallel", "J_meV": -0.01}]}, "measured": ["The measured magnetic order is antiferromagnetic, in a G-type pattern, at 85 K, by neutron diffraction, on a powder (Knight et al., Journal of Alloys and Compounds, 2020).", "The measured Néel temperature is 86.6 K, by photopyroelectric calorimetry, on a single crystal (Salazar et al., arXiv:1001.3572, 2010).", "A real order can be non-collinear, or repeat over a longer distance than any of the few arrangements that are calculated.", "Measured on KMnF3 (Pm-3m): Curie-Weiss temperature -158 K."], "structure": {"cell": {"a": 5.883, "c": 8.43}, "sites": [["K", "4b", 0, 0.5, 0.25], ["Mn", "4c", 0, 0, 0], ["F", "4a", 0, 0, 0.25], ["F", "8h", 0.2143, 0.7143, 0]], "relaxed_in": "r²SCAN+U (U = 1.7 eV on Mn)", "starting_structure": "a calculated one from the Materials Project"}, "ground_state": {"method": "r²SCAN+U", "program": "dft", "energy_above_hull_meV_per_atom": 0, "magnetic_order": "antiferromagnetic"}, "notes_on_the_results": {"notes": ["They are fitted to E = −Σ J e·e over pairs of unit vectors, so a positive J favours parallel spins. There are 7 couplings, out to 8.4 Å, which take in those of longer bonds. The fit misses the energies by 0.01 meV per spin, where those energies span 31 meV per spin.", "All of one atom's couplings add up to: Mn +30.2 meV. In such a sum each counts as positive where it favours this order. In the model, parallel spins lie 31 meV per spin above this order, with the structure held.", "In the model this order is stable against every small turn, so no spiral, canting or other order lies lower.", "The remaining notes are on the crystal's structure and ground state.", "The crystal's relaxation began in space group P4/mbm with 20 atoms in the primitive cell, and ended within 0.03 Å of the higher symmetry of space group I4/mcm."]}, "run_times": {"this_property": ["r²SCAN+U single point, 7 runs (spin-polarised): from 13 s (20 atoms, 36 k-points) to 33 s (40 atoms, 16 k-points) on 4 vCPUs (AMD EPYC), summing to 2.5 min.", "r²SCAN+U single point, 8 runs (40 atoms, spin-polarised): from 11 s (3×3×3 k-mesh) to 16 s (16 k-points) on 16 vCPUs, summing to 1.8 min.", "UppASD, classical Heisenberg Monte Carlo temperature scan with the model's ground state and spin waves (4 spins and 64 couplings per cell, supercells of some thousands of spins): 27 s on 16 vCPUs (AMD EPYC).", "Together these used 45 vCPU-minutes."]}}